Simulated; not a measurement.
{"formula": "LiUPuSe4", "space_group": "Imma", "property": "relaxed structure and formation energy", "method": {"name": "r²SCAN+rVV10", "program": "dft", "known_error": "On compounds of Pa to Cm in our tests, with or without rVV10, it missed over 50 measured formation enthalpies by 0.07 to 0.08 eV per atom and 147 volumes by 2.2% on average."}, "notes": ["A learned potential took the relaxation's first steps, and DFT finished it. No distortion of lower symmetry was looked for, except any that an order of spins or orbitals brings, so the crystal may be unstable against one.", "The values with spin–orbit coupling rest on a further run, with no atom moved and the spins started along c. All the others leave it out. With Pa to Cm we haven't tested the coupling's effect on the formation energy against measurement, and it can differ much between functionals and between programs.", "The hull is built from a list of measured and predicted phases of these elements, in the same method. Most of those were relaxed by a learned potential and then loosely by DFT, which in a few left the potential's cell as it was.", "In our tests the cohesive energies of Th to Cm missed by up to 1 eV per atom.", "The density takes Pu's mass number as 244.", "A label such as Se1 counts that element's sites, in the structure's order.", "The formation energy is relative to bcc Li, α-U, distorted δ-Pu (not its usual form, antiferromagnetic in r²SCAN+rVV10, unlike the real metal) and trigonal Se.", "Our list of phases has no other structure of this formula, so none was compared.", "A partly filled 5f shell has several states in r²SCAN, and a calculation can end in one that is up to 0.1 eV per atom above the lowest, with another gap and another ranking of the magnetic orders.", "The moments on uranium and plutonium are the spins alone, without the orbital moment, which opposes the spin and is usually as large or larger. The real moments on uranium and plutonium, and their order, may be quite different, or they may vanish. With five 5f electrons plutonium's real moment is about 1 μB at most, and with six it is zero, so a larger spin here doesn't mean a larger real moment.", "Uranium and plutonium have no stable isotopes, so this crystal is radioactive.", "r²SCAN+rVV10 can give a metal moments that are too large, or that the real one lacks, and can choose the wrong order."], "caution": "Some of these results are doubtful; see the notes after them.", "structure": {"cell": {"a": 8.336, "b": 8.302, "c": 11.787}, "sites": [["Li", "4e", 0, 0.25, 0.6205], ["U", "4c", 0.25, 0.25, 0.25], ["Pu", "4a", 0, 0, 0], ["Se", "8h", 0, 0.0149, 0.247], ["Se", "8i", 0.2423, 0.25, 0.0103]], "relaxed_in": "r²SCAN+rVV10", "before_relaxation": {"source": "a calculated one from the Alexandria database", "space_group": "Imma", "cell": {"a": 8.3, "b": 8.331, "c": 11.81}, "sites": [["Li", "4e", 0, 0.25, 0.6209], ["U", "4c", 0.25, 0.25, 0.25], ["Pu", "4a", 0, 0, 0], ["Se", "8h", 0, 0.0155, 0.2471], ["Se", "8i", 0.242, 0.25, 0.0118]]}}, "values": {"formation_energy_eV_per_atom": -1.606, "energy_above_hull_meV_per_atom": 58, "cohesive_energy_eV_per_atom": 4.77, "band_gap_eV": 0.0, "states_at_fermi_level_per_eV_per_atom": 0.14, "unenhanced_sommerfeld_coefficient_mJ_per_K2_per_mol_of_atoms": 0.34, "density_g_per_cm3": 6.55, "volume_Å3_per_atom": 29.13, "magnetic_order": "ferromagnetic", "kind_of_order_is_decided_in_this_method": false, "net_moment_μB_per_formula_unit": 7.0, "formation_energy_with_spin_orbit_eV_per_atom": -1.6, "band_gap_with_spin_orbit_eV": 0.0, "states_at_fermi_level_with_spin_orbit_per_eV_per_atom": 0.19, "dimensions_of_bonding": 3, "is_polar": false, "nearest_neighbours_Å": {"Li–Se": 2.64, "U–Se": 2.83, "Pu–Se": 2.9}, "neighbours": {"Li": "4 Se (2 at 2.64 and 2 at 2.70 Å) [LiSe₄ tetrahedron]", "U": "6 Se (2 at 2.83 and 4 at 2.86 Å) [USe₆ octahedron, angles 86 to 94°]", "Pu": "6 Se (4 at 2.90 and 2 at 2.91 Å) [PuSe₆ octahedron, angles 86 to 94°]", "Se1": "1 Li at 2.70 Å, 2 U at 2.86 Å and 1 Pu at 2.91 Å", "Se2": "1 Li at 2.64 Å, 1 U at 2.83 Å and 2 Pu at 2.90 Å"}, "lowest_mixture_of_other_formulas": [{"formula": "UPu2Se5", "space_group": "Pnma", "share_of_atoms": 0.571, "formation_energy_eV_per_atom": -1.79, "structure_is_by_analogy": true}, {"formula": "Li2USe3", "space_group": "C2/m", "share_of_atoms": 0.429, "formation_energy_eV_per_atom": -1.497, "structure_is_by_analogy": true}], "energy_above_that_mixture_meV_per_atom": 58}, "notes_on_the_results": {"notes": ["The states at the Fermi level are averaged over about 0.1 eV. Its bands overlap so little that this average may be what gives it most of them, so they and the Sommerfeld coefficient are only rough.", "Through its 4 Se, Li shares corners with 6 U and 6 Pu. Through its 6 Se, U shares edges with 2 U and 4 Pu, and corners with 6 Li. Through its 6 Se, Pu shares edges with 4 U and 2 Pu, and corners with 6 Li.", "The magnetic order is undecided, since the states that were compared may fill their orbitals differently.", "It has no gap, as the valence and conduction bands overlap, by at least 0.17 eV. r²SCAN puts the filled 5f levels of uranium and plutonium too high and the empty ones too low, which can close a gap, and then makes its magnetic order unreliable.", "With spin–orbit coupling it has no gap, as the valence and conduction bands, of both spins together, overlap by at least 0.24 eV. Without it there is none, as they overlap by at least 0.17 eV. The two overlaps come from different k-points, so a change in them needn't all be the coupling's.", "Its bands, in r²SCAN+rVV10, touch or overlap only slightly, and that functional can close a real gap."]}, "run_times": {"relaxation_and_ground_state": ["The learned potential PET-OMat, first guess at the structure, which DFT may not use (14 atoms): 8 s on 4 vCPUs (AMD EPYC).", "r²SCAN+rVV10 single point (14 atoms, 3×3×3 k-mesh, spin-polarised): 3.2 min on 4 vCPUs (Intel Xeon).", "r²SCAN+rVV10 single point, 18 runs (spin-polarised): from 37 s (14 atoms, 72 k-points, light settings) to 41 min (28 atoms, 72 k-points) on 16 vCPUs, summing to 3.1 h.", "r²SCAN+rVV10 single point (28 atoms, 72 k-points, spin-polarised): 63 min on 32 vCPUs (Intel Xeon).", "r²SCAN+rVV10 relaxation, 6 runs (spin-polarised): from 2.1 min (14 atoms, 48 k-points, 2 steps) to 22 min (14 atoms, 48 k-points, 6 steps) on 16 vCPUs, summing to 66 min.", "r²SCAN+rVV10 relaxation, 4 runs (spin-polarised): from 18 min (14 atoms, 6×6×6 k-mesh, 2 steps) to 61 min (28 atoms, 72 k-points, 6 steps) on 32 vCPUs (Intel Xeon), summing to 2.1 h.", "r²SCAN+rVV10 relaxation, with its SCF unconverged, 3 runs (14 atoms, spin-polarised): from 1.8 min (5×5×5 k-mesh) to 7.1 min (6×6×6 k-mesh) on 16 vCPUs, summing to 12 min.", "r²SCAN+rVV10 single point with band energies, 5 runs (14 atoms, 6×6×6 k-mesh, spin-polarised): from 2.0 min to 6.6 min (both of those: bands at 95 k-points) on 16 vCPUs, summing to 24 min.", "r²SCAN+rVV10 single point with density of states (14 atoms, 48 k-points, 384-point k-mesh for the density of states, spin-polarised): 1.7 min on 16 vCPUs (Intel Xeon).", "r²SCAN+rVV10+SOC single point with density of states (14 atoms, 48 k-points, 384-point k-mesh for the density of states): 15 min on 16 vCPUs (Intel Xeon).", "r²SCAN+rVV10+SOC single point with band energies (14 atoms, 48 k-points, bands at 14 k-points): 10 min on 16 vCPUs (Intel Xeon).", "Together these used 184 vCPU-hours."]}}